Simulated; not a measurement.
{"formula": "Ni3Pt2Al4", "space_group": "C2/m", "property": "electric field gradients and quadrupole couplings", "method": {"name": "r²SCAN", "program": "our DFT code", "known_error": "These runs use's own PAW data, which differ from the ground state's."}, "notes": ["The gradients are for atoms at rest. Vzz is the tensor's principal value of largest size. A coupling is the size of eQVzz/h, for the isotope's tabulated quadrupole moment Q (Stone, IAEA, INDC(NDS)-0833, 2021). A site's number counts its element's sites in the structure's order.", "Spin–orbit coupling is left out, which can move the gradients at and beside Pt. In our tests it moved some heavy elements' by next to nothing, and Bi's in Bi₂Se₃ by over half.", "We haven't compared a gradient at Pt with measurement, so the known error doesn't cover it."], "caution": "Some of these results are doubtful; see the notes after them.", "structure": {"cell": {"a": 7.773, "b": 3.87, "c": 7.83, "beta": 100.87}, "sites": [["Ni", "2a", 0, 0, 0], ["Ni", "4i", 0.3429, 0, 0.4331], ["Pt", "4i", 0.3246, 0, 0.7837], ["Al", "4i", 0.0201, 0, 0.3419], ["Al", "4i", 0.3413, 0, 0.1125]], "relaxed_in": "r²SCAN", "starting_structure": "a calculated one from the Alexandria database"}, "values": {"sites": {"Ni1": {"Vzz_1e21_V_per_m2": 0.64, "asymmetry": 0.83, "isotope": "61Ni", "quadrupole_coupling_size_MHz": 2.49, "highest_NQR_line_MHz": 1.38}, "Ni2": {"Vzz_1e21_V_per_m2": -2.83, "asymmetry": 0.45, "isotope": "61Ni", "quadrupole_coupling_size_MHz": 11.1, "highest_NQR_line_MHz": 5.72}, "Pt": {"Vzz_1e21_V_per_m2": 12.8, "asymmetry": 0.33, "Vzz_axis": "at 50° to its shortest bond (to Al)"}, "Al1": {"Vzz_1e21_V_per_m2": 1.0, "asymmetry": 0.23, "isotope": "27Al", "quadrupole_coupling_size_MHz": 3.56, "highest_NQR_line_MHz": 1.06}, "Al2": {"Vzz_1e21_V_per_m2": -0.84, "asymmetry": 0.43, "isotope": "27Al", "quadrupole_coupling_size_MHz": 2.98, "highest_NQR_line_MHz": 0.865}}}, "ground_state": {"method": "r²SCAN", "program": "our DFT code", "energy_above_hull_meV_per_atom": 69, "magnetic_order": "none"}, "notes_on_the_results": {"notes": ["By Löwdin's projections in our DFT code, Pt's d orbitals hold 9.05 electrons, and dxy + dx²−y² − (dxz + dyz)/2 − dz² is +0.01, with z along the axis of Vzz. These counts move charge from anions to cations, so they compare only between sites with like neighbours, and to about 0.03 electron. A positive imbalance makes Vzz more positive, but uneven p orbitals, which aren't counted, often outweigh it.", "The gradient at Pt is what is left of large parts that cancel.", "The gradient at Ni1 and Ni2 is less sure than the known error says. In our repeats of gradients over 0.3 × 10²¹ V/m² that passed our other checks, our DFT code's and VASP's sizes differed by over a quarter at 17 of 48 sites of Ni, against 4% of the sites of most other elements.", "At Ni1, Ni2, Al1 and Al2, a coarser mesh of k-points may change the gradient by up to a quarter, or by 0.04 × 10²¹ V/m² where it is small.", "Where the asymmetry is near 1, Vzz's sign and axis say little."]}, "run_times": {"this_property": ["Our DFT code, r²SCAN single point with electric field gradients (9 atoms, 3,388 k-points): 40 s on 16 vCPUs (Intel Xeon).", "Our DFT code, r²SCAN single point with electric field gradients on a coarser k-mesh as a check (9 atoms, 1,600 k-points): 1.7 min on 4 vCPUs (Intel Xeon).", "Our DFT code, r²SCAN single point (9 atoms, 784 k-points): 20 s on 16 vCPUs (Intel Xeon).", "Together these used 23 vCPU-minutes."]}}